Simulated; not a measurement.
{"formula": "HfCoAs2", "space_group": "P4/nmm", "property": "relaxed structure and formation energy", "method": {"name": "r²SCAN", "program": "dft", "known_error": "On magnetic metals in our tests, it missed measured formation enthalpies by 0.08 eV per atom and volumes by 2% on average. Its competing phases and elements may have used any of our builds. Put on one zero, their energies agreed within 0.13 meV per atom in nine of ten, but about one magnetic run in fifty ended in another state."}, "notes": ["A learned potential took the relaxation's first steps, and DFT finished it. No distortion of lower symmetry was looked for, except any that an order of spins or orbitals brings, so the crystal may be unstable against one.", "The values with spin–orbit coupling rest on a further run, with no atom moved and the spins started along c. All the others leave it out.", "The hull is built from a list of measured and predicted phases of these elements, in the same method. Most of those were relaxed by a learned potential and then loosely by DFT, which in a few left the potential's cell as it was.", "In our tests the cohesive energies of 22 transition metals missed by 0.4 eV per atom on average, and a compound carries its elements' errors in proportion.", "The states at the Fermi level are averaged over about 0.1 eV.", "A label such as As1 counts that element's sites, in the structure's order.", "Our list of phases has no other structure of this formula, so none was compared.", "r²SCAN puts the magnetic metals Cr, Fe and Co too low in energy beside many of their compounds, so one that has been made can seem unstable, most of all where that element is among its competing phases. In our tests, the formation energies of CoSb, Co₂P, Zr₂Co, HfCo₂, FeGe, FeSi and Cr₃Si lay about 0.1 to 0.2 eV per atom above measured ones, but those of Pt's alloys with Cr or Fe (CrPt₃, FePt, FePt₃ and Fe₃Pt) lay about as far below.", "r²SCAN can give a metal moments that are too large, or that the real one lacks, and can choose the wrong order."], "caution": "Some of these results are doubtful; see the notes after them.", "values": {"formation_energy_eV_per_atom": -0.61, "energy_above_hull_meV_per_atom": 89, "cohesive_energy_eV_per_atom": 4.82, "band_gap_eV": 0.0, "states_at_fermi_level_per_eV_per_atom": 0.31, "unenhanced_sommerfeld_coefficient_mJ_per_K2_per_mol_of_atoms": 0.73, "density_g_per_cm3": 10.08, "volume_Å3_per_atom": 15.95, "magnetic_order": "ferromagnetic", "kind_of_order_is_decided_in_this_method": false, "net_moment_μB_per_formula_unit": 1.04, "formation_energy_with_spin_orbit_eV_per_atom": -0.607, "band_gap_with_spin_orbit_eV": 0.0, "states_at_fermi_level_with_spin_orbit_per_eV_per_atom": 0.31, "dimensions_of_bonding": 3, "is_polar": false, "nearest_neighbours_Å": {"Co–As": 2.34, "As–As": 2.72, "Hf–As": 2.85}, "neighbours": {"Hf": "8 As (4 at 2.85 and 4 at 2.86 Å) and 4 Co at 2.93 Å [1 more As at 3.55 Å]", "Co": "4 As at 2.34 Å, 4 Co at 2.72 Å and 4 Hf at 2.93 Å [CoAs₄ tetrahedron]", "As1": "4 As at 2.72 Å and 4 Hf at 2.86 Å", "As2": "4 Co at 2.34 Å and 4 Hf at 2.85 Å"}, "shortest_distances_of_other_pairs_Å": {"Hf–Hf": 3.84}, "lowest_mixture_of_other_formulas": [{"formula": "CoAs2", "space_group": "P2_1/c", "share_of_atoms": 0.375, "formation_energy_eV_per_atom": -0.277, "structure_is_from": "the Materials Project"}, {"formula": "HfCoAs", "space_group": "F-43m", "share_of_atoms": 0.375, "formation_energy_eV_per_atom": -0.818, "structure_is_from": "Alexandria"}, {"formula": "HfAs", "space_group": "P6_3/mmc", "share_of_atoms": 0.25, "formation_energy_eV_per_atom": -1.151, "structure_is_from": "the Materials Project"}], "energy_above_that_mixture_meV_per_atom": 89}, "structure": {"origin_choice": 2, "cell": {"a": 3.841, "c": 8.647}, "sites": [["Hf", "2c", 0.25, 0.25, 0.2552], ["Co", "2a", 0.75, 0.25, 0], ["As", "2b", 0.75, 0.25, 0.5], ["As", "2c", 0.25, 0.25, 0.8452]], "relaxed_in": "r²SCAN", "before_relaxation": {"source": "a calculated one from the Alexandria database", "space_group": "P4/nmm", "origin_choice": 2, "cell": {"a": 3.854, "c": 8.713}, "sites": [["Hf", "2c", 0.25, 0.25, 0.2548], ["Co", "2a", 0.75, 0.25, 0], ["As", "2b", 0.75, 0.25, 0.5], ["As", "2c", 0.25, 0.25, 0.8427]]}}, "notes_on_the_results": {"notes": ["Through its 8 As, Hf shares faces with 4 Hf, edges with 4 Hf and 4 Co, and corners with 4 Hf and 8 Co. Through its 4 As, Co shares edges with 4 Hf and 4 Co, and corners with 8 Hf and 4 Co (Co–As–Co 110°).", "The formation energy is relative to hcp Hf, ferromagnetic fcc Co (lower in r²SCAN than its usual form) and black As (not its usual form).", "The magnetic order is undecided, since the lowest states are too close to rank with confidence."]}, "run_times": {"relaxation_and_ground_state": ["The learned potential PET-OMat, first guess at the structure, which DFT may not use (8 atoms): 10 s on 4 vCPUs (AMD EPYC).", "r²SCAN single point, 7 runs (8 atoms): from 10 s (384 k-points, light settings) to 28 s (648 k-points, spin-polarised) on 4 vCPUs, summing to 2.1 min.", "r²SCAN single point, 12 runs (spin-polarised): from 9 s (16 atoms, 200 k-points, light settings) to 74 s (32 atoms, 180 k-points) on 16 vCPUs (AMD EPYC), summing to 6.4 min.", "r²SCAN relaxation, 6 runs (spin-polarised): from 10 s (8 atoms, 294 k-points, 5 steps) to 2.7 min (32 atoms, 180 k-points, 4 steps) on 16 vCPUs, summing to 7.3 min.", "r²SCAN single point (8 atoms, 384 k-points, spin-polarised, light settings): 4.8 min on 4 vCPUs (AMD EPYC).", "r²SCAN single point (16 atoms, 200 k-points, spin-polarised, light settings): 84 s on 16 vCPUs (AMD EPYC).", "r²SCAN single point with band energies (8 atoms, 648 k-points, bands at 178 k-points, spin-polarised): 20 s on 16 vCPUs (AMD EPYC).", "r²SCAN single point with density of states (8 atoms, 144 k-points, 1,152-point k-mesh for the density of states, spin-polarised): 12 s on 16 vCPUs (AMD EPYC).", "r²SCAN+SOC single point with density of states (8 atoms, 144 k-points, 1,152-point k-mesh for the density of states): 23 s on 16 vCPUs (AMD EPYC).", "Together these used 4.7 vCPU-hours."]}}